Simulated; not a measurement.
{"title": "A matched pair for the selective deposition of Ru: Ru(C₆H₆)(chd), with BuSH as the inhibitor, on TiN(100) and on Si₃N₄", "precursor": "Ru(C₆H₆)(chd) [(benzene)(1,3-cyclohexadiene)ruthenium]", "inhibitor": "BuSH [butanethiol]", "co-reactant": "H₂ [hydrogen]", "series": ["Selective deposition: each precursor, after BuSH [butanethiol], on two surfaces. The first is bare TiN(100), and the second is amorphous Si₃N₄ with 4.3 NH₂ and 4.3 NH per nm²", "Selective deposition: Ru(C₆H₆)(chd) [(benzene)(1,3-cyclohexadiene)ruthenium], after each inhibitor, on two surfaces. The first is bare TiN(100), and the second is amorphous Si₃N₄ with 4.3 NH₂ and 4.3 NH per nm²"], "method": "Plane-wave PAW DFT, on periodic slabs. Learned potentials quenched any glass and proposed the poses and paths, and r²SCAN+rVV10 refined the lowest, so it gives the structures, bond lengths and charges. The other functionals' energies are single points on those structures, with hybrids only where the slab has a gap. A lower pose or path may exist, and only a few sorts of first reaction were searched. On a layer those were up to three sorts at what is left of the surface, and one attack on the inhibitor.", "known_errors": "Such calculations failed our test of whether they predict a measured selectivity. A kinetic rule, which we fixed beforehand, turned their energies into a call of growth on one surface, on the other, or with no selectivity. It was right for 22 of 50 published cases (44%), where always saying “no selectivity” is right for 25. Of the 25 selective cases it got 6 and had 3 backwards, and it called 9 of the other 25 selective. Where all the functionals agreed it was right for 19 of 38. On 24 further cases it got 11, as does that same guess. This tests the slabs, the energies and that rule together, and says nothing of any one energy's accuracy. The simpler comparisons of rates that are given here weren't tested themselves, and neither they nor the methods' agreement should be read as a forecast of whether or where a film grows. Each surface is one small, ideal patch, which is taken to stay as it is. A rate is that of the most reactive site that was found, however scarce, so a face with few such sites can seem as reactive as one with many. Steps, grain boundaries, dirt, later reactions, the precursor's decomposition in the gas and the growth of nuclei are left out, so a ratio of first steps' rates isn't a film's selectivity. This method's transition states missed our check against measurements: r²SCAN+rVV10 put 18 of 19, mostly of small molecules on silicon and metals, lower against the gas than experiments do, and was off by 0.38 eV on average (76% of their mean size, or 3.7 decades in a rate at 250 °C), and rev-vdW-DF2 by 0.30 eV (59%). A second check judged r²SCAN+rVV10's mean errors by pass marks that we fixed beforehand. Its measurements are mostly of small molecules, and its desorptions mostly of weakly bound ones, near 200 K. The 55 free-energy barriers to desorption from metals were 22% off, mostly too high, which passes, but is no better than guessing one value for all (rev-vdW-DF2 was 30% off, mostly too low, and misses). Without Au and Ag r²SCAN+rVV10's error is 32%, which would miss. The 31 on bare oxides and graphite were 18% off, which passes (rev-vdW-DF2 was 29% off, and misses). The 20 prefactors of desorption were 1.5 decades off, mostly too high, which only just passes, but is no better than guessing one value for all. The 16 free-energy barriers to a first reaction on metals were 26% off, mostly too low, which misses (rev-vdW-DF2 was 26% off, mostly too low, and misses). The 14 free-energy barriers to a layer's decomposition on metals were 51% off, mostly too high, which misses, and is no better than guessing one value for all (rev-vdW-DF2 was 50% off, and misses). The worst was four times too high, in a perfect layer that left its fragments no free site, and 3 more layers gave no value. The 10 chances that a precursor reacts at a collision were 4.2 decades off, too high in 8, which misses, and is no better than guessing one value for all (rev-vdW-DF2 was 4.0 decades off, too high in 8, and misses). About half of those references are our estimates from the dose that saturates a face, whereas the calculation is for its best site. The 12 chances that H₂ or CH₄ reacts at a collision with a metal were 1.6 decades off, too high in 12, which passes (rev-vdW-DF2 was 1.0 decades off, too high in 10, and passes). The 43 full layers' densities were 27% off, which misses. On metals the outcome was right for 42 of 43 molecules that react on heating, and 18 of 27 that leave whole, which misses. Another 5 of its slowest cases hadn't ended. No rate was checked for a precursor of Mo, Ru or Hf, on a native oxide, or for any precursor on a layer. The Si₃N₄ slab isn't in its lowest form. The values here count from the slab as it was prepared, unless they say otherwise.", "definitions": "Energies are electronic ones, in eV, with no zero-point term. A binding energy, a top and a reaction energy count from the surface and the molecule apart, and are negative where they lie lower. A reaction's top is its highest saddle, or what stands in for one, and its products may lie higher still. Its barrier is that top above the whole molecule's bound state, as it's given. No barrier was searched between that state and the gas or a path's start, so the desorption barrier is taken as the binding's size. A reaction's values are those of the site where its path was followed, and its product may lie lower at another. A table of the fastest reaction's rates takes each method's own fastest at each temperature. Where an earlier saddle is given, though, it does lie between the gas and the bound state, and the top is the highest after it. But on a layer each reaction's way in from the gas was followed too, and gives the top where it's the harder step. A layer's loss counts from the intact layer, with any co-reactant apart. It's that of one of the better-held molecules, so a weaker one may go sooner, and the last ones later. A method that has no value for it is given r²SCAN+rVV10's in the fates. Those and the uptakes are a freshly dosed layer's, before any co-reactant. A star marks what is bound to the surface, and ·H a molecule or ligand that has taken up a hydrogen.", "rates": {"about": "Rates are by transition-state theory, from each named method's energies on r²SCAN+rVV10's structures, with a value for each temperature. The spread is the range of the methods' logarithms. rev-vdW-DF2 and optB88-vdW are close kin, so their agreement shows little. Gases are ideal, with their translation, rigid rotation, symmetry number and spin. Calculated vibrations are r²SCAN+rVV10's harmonic ones, of the whole molecule and of the surface's light atoms that it engages. A small imaginary one counts as real, and any under 50 cm⁻¹ is raised to that. Estimated vibrations come from a rule of ours, which turns a gas's rigid motions into soft vibrations and is fitted to calculated ones, so their prefactors are only typical ones. On 919 calculated states, most of them outside that fit, it misses the free energy's thermal part by 12% on average (about 13-fold in a rate at 280 °C), and by far more with bulky ligands, so it's shifted to match a like calculated state where there is one. For a bulky precursor that is bonded or reacting on an insulator's layer, that shift instead comes from fits of ours to how tightly its structure is held, made on about 4,000 calculated states. With each face left out in turn, they miss those states' thermal part by 5% on average (about threefold in a rate at 250 °C). They're less sure in the most crowded states, and at a top that is no saddle. On a conductor's layer the same fits are used, and are less sure, since they were made on insulators. They're corrected there by half of their mean miss on the clean face, for that precursor or else for others. Every site is taken to cover 0.2 nm², to match the calculated one, to ignore its neighbours and to trap each molecule that strikes it while it's empty. Desorption follows from that by detailed balance. Where an earlier saddle lies between the gas and the bound molecule, desorption has to cross that too. “At once” marks a constant over kT/h, about 10¹³ s⁻¹, where this theory fails and no spread is given. A reaction's rate is how fast an unreacted site is converted for good, if that were its only reaction. A product can fall back until its by-product leaves, or until a further step uses it up, which is assumed to take a second. Only the time that a site spends unreacted is counted, so a rate can exceed that step's. A layer's group that leaves as a molecule counts as lost only once it's in the gas. An H atom that splits off an arriving molecule on a metal is assumed not to return. The rate includes the wait for a molecule, so it can't exceed the collisions, and methods that all reach that limit may still differ on the barrier. Tunnelling, other conformers and a weakly bound molecule's free gliding are left out, so the spread isn't the whole error. These are single steps on an ideal face, and not rates of growth.", "celsius": [150, 250, 350], "pressures_Pa": {"precursor": 10, "inhibitor": 100, "co-reactant": 100}}, "surfaces": {"TiN(100)": {"is": "bare TiN(100)", "work_function_eV": {"r²SCAN+rVV10": 2.79}}, "Si₃N₄": {"is": "amorphous Si₃N₄ with 4.3 NH₂ and 4.3 NH per nm²", "note": "This is one patch of 1.2 nm² of one glass, whose sites differ from each other and from other patches'. Its top has tetrahedra that share an edge, which may be unusually reactive.", "slab's_band_edges_from_the_vacuum_eV": {"r²SCAN+rVV10": {"highest_filled": -4.53, "lowest_empty": -0.76}, "HSE06-D3(BJ)": {"highest_filled": -5.15, "lowest_empty": -0.75}}}}, "precursor_on_the_clean_surfaces": {"TiN(100)": {"cell": "1.16 nm², 104 atoms before the gas, 3×3 k-points and 510 eV", "doubts": ["Some of these results are doubtful; see the notes after them."], "whole_molecule": {"held_by": "1 bond between its Ru and the face's N, 1 bond between its H and the face's Ti and 2 bonds between its C and the face's Ti", "shortest_distances_Å": {"its Ru to the face's N": 2.07, "its H to the face's Ti": 1.95, "its C to the face's Ti": 2.53}, "its_most_stretched_bond": "Ru–C, by 78%", "bader_charge_of_the_bound_molecule_e": -0.66, "binding_energy_eV": {"rev-vdW-DF2": -0.9, "optB88-vdW": -1.15}, "vibrations": "calculated"}, "fastest_reaction_by_r²SCAN+rVV10_at_250_C": {"equation": "Ru(C₆H₆)(chd) → Ru(chd)* + C₆H₆*, and then C₆H₆ leaves to the gas", "doubts": ["Some of these results are doubtful; see the notes after them."], "sort": "scission of its Ru–C₆H₆ bond", "lengths_at_its_top_Å": {"Ru–C, parting": 2.79}, "reaction_energy_with_the_by_product_in_the_gas_eV": {"r²SCAN+rVV10": -0.97, "rev-vdW-DF2": -0.82, "optB88-vdW": -1.03, "spread": "0.21 eV (22%)"}, "desorption_barrier_of_the_by_product_eV": {"r²SCAN+rVV10": 0.9, "rev-vdW-DF2": 0.73, "optB88-vdW": 0.89, "spread": "0.17 eV (19%)"}, "vibrations": "calculated", "log10_prefactor_per_second_at_250_C": 13.7, "notes_on_the_results": {"doubts": ["Its path starts from a form in which a ring has slipped on its metal. The one way there that DFT traced has a saddle above the rest of its path, at about +0.16 eV in r²SCAN+rVV10. The bound molecule lies behind that too, so it counts in the rate from the gas, but not in the barrier from there. Another way might be lower.", "Its by-product was taken away and the rest relaxed. A short scan of any bond that held it met nothing harder than the reaction itself, but no saddle was searched for, so the rate is an upper limit."]}}, "notes_on_the_results": {"doubts": ["The bound molecule has a bond far longer than in the gas (Ru–C, by 78%), so it's only loosely called whole. Its binding, and the barriers that count from it, are those of a molecule that has already opened or partly come apart."]}}, "Si₃N₄": {"cell": "1.16 nm², 105 atoms before the gas, 1×1 k-points and 510 eV", "whole_molecule": {"held_by": "no bond or hydrogen bond, going by distances", "shortest_distances_Å": {"its Ru to the face's H": 2.95}, "bader_charge_of_the_bound_molecule_e": -0.02, "binding_energy_eV": {"r²SCAN+rVV10": -0.91, "rev-vdW-DF2": -0.79, "optB88-vdW": -1.04, "HSE06-D3(BJ)": -1.03, "ωB97M-V": -1.05, "spread": "0.26 eV (29%)"}, "vibrations": "calculated", "desorption": {"log10_prefactor_per_second_at_250_C": 18.0, "log10_rate_constant_per_second": {"r²SCAN+rVV10": [8.4, 10.3, 11.5], "rev-vdW-DF2": [9.8, 11.4, 12.5], "optB88-vdW": [6.9, 9.0, 10.5], "HSE06-D3(BJ)": [7.0, 9.2, 10.6], "ωB97M-V": [6.7, 8.9, 10.3], "spread": [3.1, 2.5, 2.2]}}}, "fastest_reaction_by_r²SCAN+rVV10_at_250_C": {"equation": "N–H* + Ru(C₆H₆)(chd) → N–Ru(C₆H₆)(chd·H)*", "doubts": ["Some of these results are doubtful; see the notes after them."], "sort": "addition of the face's N–H to its chd ligand and its Ru", "lengths_at_its_top_Å": {"N–H, parting": 1.51, "H–C, forming": 2.35, "Ru–N, forming": 2.09}, "bader_charge_of_the_gas's_atoms_at_its_end_e": 0.52, "reaction_energy_eV": {"r²SCAN+rVV10": 0.01, "rev-vdW-DF2": 0.13, "optB88-vdW": -0.26, "HSE06-D3(BJ)": -0.07, "ωB97M-V": 0.07, "spread": "0.39 eV"}, "vibrations": "calculated", "log10_prefactor_per_second_at_250_C": 13.3, "notes_on_the_results": {"doubts": ["By r²SCAN+rVV10 at 250 °C its product mostly falls back, so its rate rests on the assumed further step, and would be higher if that is quicker.", "Another proposed path, which might be lower, came to nothing in DFT.", "A path with a saddle 0.10 eV lower was passed over, for its poorer product or its other stages."]}}, "other_reactions": [{"equation": "N–H* + Ru(C₆H₆)(chd) → N–Ru(chd)(C₆H₆·H)*", "doubts": ["Some of these results are doubtful; see the notes after them."], "r²SCAN+rVV10": {"reaction_energy_eV": 0.6}, "notes_on_the_results": {"doubts": ["At 250 °C its product mostly falls back.", "Its reaction energy is that of a lower form of the product, to which no way was calculated."]}}, {"equation": "Ru(C₆H₆)(chd) → Ru(C₆H₆)* + chd", "doubts": ["Some of these results are doubtful; see the notes after them."], "r²SCAN+rVV10": {"reaction_energy_with_the_by_product_in_the_gas_eV": 1.78}, "notes_on_the_results": {"doubts": ["Its top is a constrained structure, and no saddle."]}}]}}, "inhibitor_on_the_clean_surfaces": {"TiN(100)": {"cell": "1.16 nm², 104 atoms before the gas, 3×3 k-points and 510 eV", "whole_molecule": {"held_by": "1 bond between its S and the face's Ti", "shortest_distances_Å": {"its S to the face's Ti": 2.68}, "bader_charge_of_the_bound_molecule_e": -0.04, "binding_energy_eV": {"r²SCAN+rVV10": -1.06, "rev-vdW-DF2": -0.93, "optB88-vdW": -1.07, "spread": "0.14 eV (13%)"}, "vibrations": "calculated", "desorption": {"log10_prefactor_per_second_at_250_C": 17.6, "log10_rate_constant_per_second": {"r²SCAN+rVV10": [6.0, 8.3, 9.8], "rev-vdW-DF2": [7.6, 9.6, 10.8], "optB88-vdW": [5.9, 8.2, 9.7], "spread": [1.7, 1.4, 1.1]}}}, "fastest_reaction_by_r²SCAN+rVV10_at_250_C": {"equation": "BuSH → SBu* + H*, by S–H scission, with the H going to the face's N", "doubts": ["Some of these results are doubtful; see the notes after them."], "sort": "scission of its S–H bond at the face's N", "lengths_at_its_top_Å": {"S–H, parting": 1.55, "H–N, forming": 1.45}, "bader_charge_of_the_gas's_atoms_at_its_end_e": -0.27, "vibrations": "calculated and estimated", "log10_prefactor_per_second_at_250_C": 13.4, "notes_on_the_results": {"doubts": ["By r²SCAN+rVV10 at 250 °C its H could return within a second, so its rate holds only if that H is carried off."]}}, "other_reactions": [{"equation": "BuSH → SBu* + H*, by S–H scission, on the face's metal atoms"}, {"equation": "BuSH → SH* + C₄H₉*"}]}, "Si₃N₄": {"cell": "1.16 nm², 105 atoms before the gas, 1×1 k-points and 510 eV", "whole_molecule": {"held_by": "1 hydrogen bond between its H and the face's N and 1 hydrogen bond between its S and the face's H", "shortest_distances_Å": {"its H to the face's N": 2.03, "its S to the face's H": 2.5}, "bader_charge_of_the_bound_molecule_e": -0.04, "binding_energy_eV": {"r²SCAN+rVV10": -0.77, "rev-vdW-DF2": -0.71, "optB88-vdW": -0.87, "HSE06-D3(BJ)": -0.88, "ωB97M-V": -0.77, "spread": "0.17 eV (22%)"}, "vibrations": "calculated", "desorption": {"log10_prefactor_per_second_at_250_C": 17.4, "log10_rate_constant_per_second": {"r²SCAN+rVV10": [9.4, 10.9, 11.9], "rev-vdW-DF2": [10.1, 11.5, 12.4], "optB88-vdW": [8.2, 9.9, 11.1], "HSE06-D3(BJ)": [8.0, 9.8, 11.0], "ωB97M-V": [9.4, 10.9, 11.9], "spread": [2.1, 1.7, 1.4]}}}, "fastest_reaction_by_r²SCAN+rVV10_at_250_C": {"equation": "NH₂* + BuSH → SBu* + NH₃", "sort": "condensation of its S–H with the face's N–H group", "lengths_at_its_top_Å": {"S–H, parting": 2.42, "H–N, forming": 1.02, "Si–S, forming": 2.84}, "reaction_energy_with_the_by_product_in_the_gas_eV": {"r²SCAN+rVV10": -0.19, "rev-vdW-DF2": -0.22, "optB88-vdW": -0.29, "HSE06-D3(BJ)": -0.34, "ωB97M-V": -0.2, "spread": "0.15 eV (79%)"}, "the_same_with_the_product_settled_to_a_lower_form_which_the_rates_do_not_use_eV": {"r²SCAN+rVV10": -0.32, "rev-vdW-DF2": -0.33, "optB88-vdW": -0.42, "HSE06-D3(BJ)": -0.46, "ωB97M-V": -0.36, "spread": "0.14 eV (44%)"}, "desorption_barrier_of_the_by_product_eV": {"r²SCAN+rVV10": 0.54, "rev-vdW-DF2": 0.51, "optB88-vdW": 0.57, "HSE06-D3(BJ)": 0.56, "ωB97M-V": 0.55, "spread": "0.06 eV (11%)"}, "vibrations": "calculated", "log10_prefactor_per_second_at_250_C": 11.6}, "other_reactions": [{"equation": "BuSH → SBu* + H*, by S–H scission, opening one of the face's Si–N bonds", "notes_on_the_results": {"doubts": ["At 250 °C its product mostly falls back."]}}]}}, "inhibitor_layers": {"TiN(100)": {"form": "a layer of C₄H₉S from BuSH, held by S–Ti bonds (BuSH → C₄H₉S* + ½ H₂)", "doubts": ["Some of these results are doubtful; see the notes after them."], "molecules_in_the_cell": 10, "molecules_per_nm2": 5.6, "height_Å": 7.6, "bonds_to_the_face": {"S–Ti": {"for_each_molecule": 1.8, "mean_Å": 2.59}}, "share_of_the_face_hidden_from_above": 1.0, "widest_opening_from_above_Å": 0.1, "widest_opening_with_one_missing_Å": 0.3, "energy_of_adding_the_first_eV": {"r²SCAN+rVV10": -1.57, "rev-vdW-DF2": -1.33, "optB88-vdW": -1.49, "spread": "0.24 eV (15%)"}, "loss_by_heat": {"equation": "C₄H₉S* → C₄H₉* + S*", "doubts": ["Like thiolates on this face pass their alkyl to a neighbour's S, over far lower tops. No such path was calculated here, so the layer may go sooner than this.", "Some of these results are doubtful; see the notes after them."], "reaction_energy_eV": {"r²SCAN+rVV10": 2.25, "rev-vdW-DF2": 2.47, "optB88-vdW": 2.38, "spread": "0.22 eV (10%)"}, "vibrations": "calculated and estimated", "notes_on_the_results": {"doubts": ["By r²SCAN+rVV10 at 250 °C its product mostly falls back, so its rate of crossing is an upper limit on its decomposing by this path.", "A stretch of its way has no located saddle, and a higher one may lie there.", "In C₄H₉S* → C₄H₉* + S* nothing was followed to the gas. Its products lie where the path ended, which may be far above their lowest places. So the molecule may decompose nearly as fast as it crosses that top.", "The layer is crowded, in that its weakest molecule gains up to 0.6 eV less than a lone one in r²SCAN+rVV10. Any one molecule's loss can relieve that, so a fast loss may only thin the layer."]}}, "loss_by_H₂": {"equation": "C₄H₉S* + H₂ → BuSH + H* (one of its paths)", "doubts": ["Some of these results are doubtful; see the notes after them."], "vibrations": "calculated", "notes_on_the_results": {"doubts": ["A stretch of its way has no located saddle, and a higher one may lie there.", "This is of H₂'s binding. No bound state of the whole molecule was found.", "The layer is crowded, in that its weakest molecule gains up to 0.6 eV less than a lone one in r²SCAN+rVV10. Any one molecule's loss can relieve that, so a fast loss may only thin the layer."]}}, "notes_on_the_results": {"doubts": ["The program warned of the cell with 8 molecules (density in vacuum).", "The program warned of the cell with 10 molecules (density in vacuum).", "The program warned of the cell with 11 molecules (density in vacuum)."]}}, "Si₃N₄": {"height_Å": 4.0, "bonds_to_the_face": {"S–Si": {"for_each_molecule": 1.0, "mean_Å": 2.16}}, "share_of_the_face_hidden_from_above": 0.75, "widest_opening_with_one_missing_Å": 5.9, "face's_protons_left_in_the_cell": {"N–H": 9}, "energy_of_adding_the_first_eV": {"r²SCAN+rVV10": -0.42, "rev-vdW-DF2": -0.42, "optB88-vdW": -0.54, "HSE06-D3(BJ)": -0.61, "ωB97M-V": -0.45, "spread": "0.19 eV (45%)"}, "notes_on_the_results": {"doubts": ["By r²SCAN+rVV10 this form wouldn't be taken up in 100 s at 100 Pa and then stay for a second, between 100 and 300 °C, so the layer may not form."]}}}, "precursor_on_a_full_layer": {"TiN(100)": {"cell": "1.78 nm², with 300 atoms in the slab and its layer, 2×2 k-points and a cutoff of 510 eV", "whole_molecule": {"held_by": "no bond or hydrogen bond, going by distances", "shortest_distances_Å": {"its H to an inhibitor's H": 2.24}, "height_of_its_Ru_above_the_undisturbed_layer's_highest_heavy_atom_Å": 3.7, "bader_charge_of_the_bound_molecule_e": 0.01, "binding_energy_eV": {"r²SCAN+rVV10": -0.47, "rev-vdW-DF2": -0.41, "optB88-vdW": -0.61, "spread": "0.20 eV (43%)"}, "vibrations": "estimated", "desorption": {"log10_rate_constant_per_second": {"r²SCAN+rVV10": ["at once", "at once", "at once"], "rev-vdW-DF2": ["at once", "at once", "at once"], "optB88-vdW": [12.0, "at once", "at once"]}}}, "notes_on_the_results": {"doubts": ["The search met a form of the layer that lies 0.61 eV below the one that it was given, and its energies count from that."]}}, "Si₃N₄": "It wasn't calculated, since this layer isn't shown to stay at any of these temperatures, by any of the methods."}, "precursor_on_a_layer_with_one_molecule_missing": {"TiN(100)": {"cell": "1.78 nm², with 286 atoms in the slab and its layer, 2×2 k-points and a cutoff of 510 eV", "whole_molecule": {"held_by": "no bond or hydrogen bond, going by distances", "shortest_distances_Å": {"its H to an inhibitor's H": 2.19}, "height_of_its_Ru_above_the_undisturbed_layer's_highest_heavy_atom_Å": 2.5, "bader_charge_of_the_bound_molecule_e": 0.01, "binding_energy_eV": {"r²SCAN+rVV10": -0.62, "rev-vdW-DF2": -0.55, "optB88-vdW": -0.81, "spread": "0.26 eV (42%)"}, "vibrations": "estimated", "desorption": {"log10_rate_constant_per_second": {"r²SCAN+rVV10": [11.9, "at once", "at once"], "rev-vdW-DF2": [12.7, "at once", "at once"], "optB88-vdW": [9.6, 11.2, 12.3], "spread": [3.1, null, null]}}}, "notes_on_the_results": {"doubts": ["The search met a form of the layer that lies 0.21 eV below the one that it was given, and its energies count from that."]}}, "Si₃N₄": "It wasn't calculated, since this layer isn't shown to stay at any of these temperatures, by any of the methods."}, "comparison": {"about": "These are calculated steps on ideal slabs, and no forecast of whether or where a film grows, even where the methods agree. A rule that we built on such steps called 22 of 50 published cases of selective deposition rightly (44%), where always saying “no selectivity” gets 25. What follows comes from the same states as the rates above. The precursor's uptake is how often an empty site gains it for at least a second. Where the bound molecule stays that long, every collision is assumed to count, less any that a calculated saddle before that state turns back. Otherwise it's the collisions times the chance of its likeliest reaction that leaves its central atom there. It has a range where a product can fall back or carry that atom off, or where the whole molecule, if it ignored its neighbours, would fill most sites but leaves within a second, as the further step that uses that state up takes a second or no time. Where r²SCAN+rVV10 has a by-product leave within that second, its calculated exit is the further step, and gives no range. By our own criterion the inhibitor stays where a lone molecule takes the layer's form within 100 s at 100 Pa, and then can't return to the gas within a second. A form that loses an H to a metal, or an acidic one to a bare metallic nitride's N or a metal's adsorbed O (whose hop to the metal is assumed), stays instead unless it's over 0.2 eV uphill in free energy, with that H adsorbed or gone as H₂ at 0.1 Pa, and always where we lack the H's energy. The layer is then taken to be complete, unless heat removes one of its molecules, or takes one over the top of a scission on a metal (other than a β hydrogen's), within a second, which may only thin it, and the precursor then has no rate. Nor has it where a form that wouldn't last crosses such a top, or loses one of two fragments other than H, sooner than it returns to the gas. Otherwise, where no form stays the surface is taken to be clean, though a few molecules may still break there, and where only another form does, whose layer wasn't calculated, the precursor has no rate. A layer is full by our own cut-off on what a further molecule gains, and a missing molecule's site is as it was before the inhibitor came. Further bonds, cross-links and reactions of a molecule's leftover ligands are left out, and only a few sorts of loss were searched. A form that has given off a by-product is assumed not to return, though on a hydroxylated oxide it might, by taking a neighbouring OH's proton.", "the_inhibitor's_fate": {"TiN(100)": {"note": "These leave out a possible way of decomposing, which wasn't searched.", "r²SCAN+rVV10": ["stays", "stays", "stays"], "rev-vdW-DF2": ["stays", "stays", "stays"], "optB88-vdW": ["stays", "stays", "stays"]}, "Si₃N₄": {"r²SCAN+rVV10": ["reacts too slowly to stay", "reacts too slowly to stay", "reacts too slowly to stay"], "rev-vdW-DF2": ["reacts too slowly to stay", "reacts too slowly to stay", "reacts too slowly to stay"], "optB88-vdW": ["reacts too slowly to stay", "reacts too slowly to stay", "reacts too slowly to stay"], "HSE06-D3(BJ)": ["reacts too slowly to stay", "reacts too slowly to stay", "reacts too slowly to stay"], "ωB97M-V": ["reacts too slowly to stay", "reacts too slowly to stay", "reacts too slowly to stay"]}}, "log10_of_the_precursor's_uptake_on_TiN(100)_over_that_on_Si₃N₄": {"without the inhibitor": {"r²SCAN+rVV10": ["7.8 to 12.5", "6.2 to 12.8", "5.2 to 12.8"], "rev-vdW-DF2": ["5.6 to 11.4", "4.5 to 11.9", "3.7 to 11.1"], "optB88-vdW": ["4.9 to 10.3", "3.8 to 11.0", "3.2 to 10.6"], "spread": [2.9, 2.4, 2.2]}}, "at_250_C": {"the inhibitor": "By r²SCAN+rVV10, on TiN(100) the inhibitor stays, and on Si₃N₄ it reacts too slowly to stay. On TiN(100) the layer's form lasts only if the H that it loses is carried off. On TiN(100) the layer may decompose far sooner than calculated, by a scission that wasn't searched. On Si₃N₄ the inhibitor would react in about 10^4.7 s, so a longer dose or a slightly lower barrier would leave some of it.", "without the inhibitor": "By r²SCAN+rVV10, on TiN(100) the precursor is taken up by reacting (Ru(C₆H₆)(chd) → Ru(chd)* + C₆H₆*, and then C₆H₆ leaves to the gas), at about 10^-3 s⁻¹. On TiN(100) part of that reaction's way has no calculated top, so the rate may be too high. On TiN(100) that reaction may have an easier way than the one that is given, so the rate may be too low. On Si₃N₄ the precursor is taken up by reacting (N–H* + Ru(C₆H₆)(chd) → N–Ru(C₆H₆)(chd·H)*), at under 10^-10 s⁻¹, or at about 10^-9 s⁻¹ if that product, which can fall back, is used up at once. On Si₃N₄ that reaction may have an easier way than the one that is given, so the rate may be too low. Its calculated uptake is at least tenfold faster on TiN(100) by all 3 methods. It's under 10^-4 s⁻¹ on both by rev-vdW-DF2."}}, "run_times": {"about": "Measured hours of all the calculations that this pair draws on, most of which other records share. A card is a GPU.", "programs": ["dft", "dft", "PET-MAD-S 1.6.0", "simple-dftd3 1.7"], "r²SCAN+rVV10": {"core_hours": 2368.32, "card_hours": 1.85}, "rev-vdW-DF2": {"core_hours": 175.5}, "optB88-vdW": {"core_hours": 217.34}, "HSE06-D3(BJ)": {"core_hours": 0.27, "card_hours": 0.11}, "ωB97M-V": {"core_hours": 0.56, "card_hours": 0.22}, "searches, and other runs": {"core_hours": 1146.45, "card_hours": 0.34}}}